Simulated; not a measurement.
{"formula": "K2LiPaTe4", "space_group": "P2/m", "property": "orbital make-up of the electronic states", "method": {"name": "r²SCAN+rVV10, with Löwdin's projections of the states", "program": "our DFT code", "known_error": "In our tests on 61 crystals, our DFT code and VASP agreed within 0.05 eV on a centre and 1 point on a share nine times in ten, but another choice of orbitals often changes a share by 10 to 60% of itself, and typically moves a centre by 0.1 eV, or by 0.3 for an early metal's d and 0.7 for a metal's p."}, "notes": ["Our DFT code projects the states on free atoms' orbitals, made orthogonal by Löwdin's method, and our own script averages over energy, so counts and shares are approximate.", "A shell's centre is the mean energy of the middle 80% of its filled states, over all its element's atoms, and its marks are the means around their 10% and 90% points. Its count includes its share of the bonds, so a formally empty shell has one too.", "Energies are from the valence-band top, and states are counted down to −12 eV, or −17 for K 3p, Pa 6d, Te 5s and Te 5p. A shell may have gaps between its marks, so its centre is a mean and needn't be a level. Weight in a distant band can pull a mark far out, and the centre too.", "In reality the 5f states of Pa are much changed by spin–orbit coupling and by correlation, which are left out, so their figures are only a rough guide.", "The shares of the highest filled and the lowest empty state are means over any states that are degenerate with them. Those within 0.3 eV can differ, since a flatter band nearby can outweigh that state.", "The rest of the states lies in shells that aren't named, such as most elements' outer s, or in no orbital, as between the atoms. Most metals' empty p shells aren't projected on, so their neighbours' counts and shares take in part of that weight.", "The d shell of Pa is wide enough to take in part of the neighbours' states, so its weight in the filled states can be too high.", "These states are calculated without spin–orbit coupling, which would split Te 5p.", "The remaining notes are on the crystal's structure and ground state.", "Few compounds of Pa have been made, so a missing competing phase is likelier than usual.", "Without spin–orbit coupling, a narrow gap in r²SCAN+rVV10 of a compound of Sb, Te, Hg or Tl can be too wide as well as too narrow.", "With spin–orbit coupling a gap in r²SCAN+rVV10 is usually too narrow, so it needn't be nearer the real one than the gap without."], "structure": {"cell": {"a": 7.554, "b": 4.533, "c": 8.391, "beta": 107.61}, "sites": [["K", "1a", 0, 0, 0], ["K", "1e", 0.5, 0.5, 0], ["Li", "1f", 0, 0.5, 0.5], ["Pa", "1g", 0.5, 0, 0.5], ["Te", "2m", 0.2476, 0, 0.7044], ["Te", "2n", 0.2671, 0.5, 0.2944]], "relaxed_in": "r²SCAN+rVV10", "starting_structure": "a calculated one from the Alexandria database"}, "values": {"filled_shells": {"K 3p": {"electrons_per_atom": 6.0, "centre_eV": -13.68, "lower_mark_eV": -14.0, "upper_mark_eV": -13.4}, "Pa 6d": {"electrons_per_atom": 2.8, "centre_eV": null, "lower_mark_eV": null, "upper_mark_eV": -1.0}, "Pa 5f": {"electrons_per_atom": 1.7, "centre_eV": -0.85, "lower_mark_eV": -1.9, "upper_mark_eV": -0.3}, "Te 5s": {"electrons_per_atom": 1.7, "centre_eV": -9.87, "lower_mark_eV": -10.5, "upper_mark_eV": -9.0}, "Te 5p": {"electrons_per_atom": 4.6, "centre_eV": -1.45, "lower_mark_eV": -2.7, "upper_mark_eV": -0.3}}, "shares_within_0.3_eV_of_the_valence_band_top_percent": {"Te 5p": 86, "Pa 5f": 10, "Pa 6d": 2, "the rest": 2}, "shares_within_0.3_eV_of_the_conduction_band_bottom_percent": {"Pa 5f": 94, "Pa 6d": 3, "Te 5p": 2, "the rest": 1}, "shares_of_the_highest_filled_state_percent": {"Te 5p": 90, "Pa 5f": 5, "Pa 6d": 3, "the rest": 2}, "shares_of_the_lowest_empty_state_percent": {"Pa 5f": 97, "Te 5s": 1, "Te 5p": 1, "the rest": 2}}, "ground_state": {"method": "r²SCAN+rVV10", "program": "our DFT code", "energy_above_hull_meV_per_atom": 31, "magnetic_order": "none"}, "notes_on_the_results": {"notes": ["Part of Pa 6d lies far down, among the s bands, which pull its lower mark down to −10.0 eV, and can pull its centre too, which comes out at −3.04 eV, so neither is given as a value.", "The highest energy at which K 3p holds most of the states is −13.34 eV, and the next band begins 2.50 eV above that."]}, "run_times": {"this_property": ["Our DFT code, r²SCAN+rVV10 single point with density of states (8 atoms, 112 k-points, 672-point k-mesh for the density of states): 50 s on 16 vCPUs (Intel Xeon)."]}}